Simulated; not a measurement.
{"formula": "Th2CF2", "space_group": "P-3m1", "property": "band gap", "method": {"name": "HSE06, without phonons or spin–orbit coupling, but for the values that name the coupling", "program": "dft", "known_error": "In our tests HSE06 closed several narrow gaps, of up to 0.3 eV, and an optical one of 0.75 eV. A zero can also be false where the real crystal has a lower symmetry."}, "notes": ["The calculation keeps the crystal's symmetry, so it could miss a gap that needs orbitals or charges to order, or atoms to pair."], "values": {"band_gap_eV": 0.0, "band_gap_with_spin_orbit_eV": 0.0}, "structure": {"cell": {"a": 3.786, "c": 6.896}, "sites": [["Th", "2d", "1/3", "2/3", 0.2035], ["C", "1a", 0, 0, 0], ["F", "2d", "1/3", "2/3", 0.6022]], "relaxed_in": "r²SCAN", "starting_structure": "a guess, made by putting other elements into another crystal's structure, and relaxing or resizing it with learned potentials"}, "ground_state": {"method": "r²SCAN", "program": "dft", "energy_above_hull_meV_per_atom": 0, "band_gap_eV": 0.0, "band_gap_with_spin_orbit_eV": 0.0, "magnetic_order": "none"}, "notes_on_the_results": {"notes": ["When HSE06 is made self-consistent with spin–orbit coupling, there is still no gap."]}, "run_times": {"this_property": ["HSE06 single point with band energies (5 atoms, 196 k-points, bands at 6 k-points): 14 s on 16 vCPUs (Intel Xeon).", "r²SCAN+SOC single point with band energies (5 atoms, 375 k-points, with a search for the band edges over many further k-points): 5 s on 16 vCPUs (AMD EPYC).", "HSE06+SOC single point with band energies (5 atoms, 196 k-points, bands at 2 k-points): 1.7 min on 16 vCPUs (Intel Xeon).", "Together these used 32 vCPU-minutes."]}}